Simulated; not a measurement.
{"property": "energy of a planar fault", "host": "Pt", "host_structure": "fcc", "fault": "intrinsic stacking fault on (1 1 1)", "condition": "+2% of biaxial strain", "series": ["The intrinsic stacking fault on (1 1 1) in fcc Pt, by biaxial strain"], "definition": "The energy is the excess over the perfect crystal, for each unit of the fault's area. The strain lies in the fault's plane, and the crystal is free along the normal.", "method": "r²SCAN, with plane waves and PAW, in a periodic cell of 11 atoms with no vacuum, and one fault in its 25 Å. The stacking defines the structure, so none was searched for. The atoms and the cell relaxed along the normal, keeping the threefold symmetry. The plane waves faded out smoothly about a cutoff of 570 eV, with Gaussian smearing of 0.2 eV, and energies are taken to zero width. It was relaxed on 21×21×3 k-points, and its energy is on 39×39×5. The DFT code's search for lower electronic states ran on each final structure, and included magnetic ones. PBEsol, RPBE and LDA repeated it as single points on r²SCAN's structures, at 330, 330 and 330 eV. The structures were scaled by 0.994 for PBEsol, 1.013 for RPBE and 0.988 for LDA, which brings the pure host to that functional's own volume. There is no spin–orbit coupling, and no vibration or temperature. Neighbours are listed out to 3.40 Å, or to 1.22 times the nearest one's distance if that is more.", "known_errors": "Against measured intrinsic faults in eight fcc metals, three of them from compilations, the median error was 7% (11 mJ/m²) in r²SCAN, 9% in PBEsol and 21% in RPBE. Other stackings weren't checked, nor any hcp metal but Co. Cells half as long again moved 14 faults' energies by 1.2 mJ/m² (0.5%) on average, and at most by 9 (2.5%). A metal's expansion is an estimate, corrected by the finer mesh's stress and a guessed stiffness, and can differ by 0.05 Å from its relaxed structure's. The effect of strain or of carriers hasn't been checked against measurements.", "fault_energy_mJ_per_m2": {"r2SCAN": 412, "PBEsol": 384, "RPBE": 335, "LDA": 401}, "agreement": "The methods agree on the sign. They span 77, or 20% of their mean size.", "at_the_fault_r2SCAN": {"energy_for_each_cell_of_the_plane_meV": 179.8, "area_of_that_cell_ang2": 7.0, "on_the_coarser_mesh_mJ_per_m2": 415, "expansion_along_the_normal_ang": 0.07, "layers_by_cubic_or_hexagonal_stacking": "ccccchhcccc", "nearest_inequivalent_atoms": [{"element": "Pt", "height_ang": -3.38, "stacking": "cubic", "neighbours_ang": "3 Pt at 2.754, 3 Pt at 2.778, 6 Pt at 2.843", "bader_charge_e": 0.01}, {"element": "Pt", "height_ang": -1.14, "stacking": "hexagonal", "neighbours_ang": "3 Pt at 2.778, 3 Pt at 2.807, 6 Pt at 2.843", "bader_charge_e": -0.01}]}, "perfect_crystal_r2SCAN": {"space_group": "Fm-3m (225)", "unstrained_cell_to_which_the_indices_refer": {"a_ang": 3.942, "b_ang": 3.942, "c_ang": 3.942, "alpha": 90.0, "beta": 90.0, "gamma": 90.0}, "bulk_modulus_at_fixed_shape_and_sites_GPa": 271, "stress_xx_yy_zz_GPa_tension_positive": [5.4, 5.4, 0.0], "atoms": [{"element": "Pt", "neighbours_ang": "6 Pt at 2.763, 6 Pt at 2.843", "bader_charge_e": 0.0}]}, "structure_r2SCAN": {"space_group": "P-3m1 (164)", "cell_ang": [[2.843, 0.0, 0.0], [1.421, 2.462, 0.0], [0.0, 0.0, 24.515]], "atoms_ang": ["Pt 0.000 0.000 -0.033", "Pt 2.843 1.641 2.190", "Pt 1.421 0.821 4.413", "Pt 0.000 0.000 6.633", "Pt 2.843 1.641 8.844", "Pt 1.421 0.821 11.086", "Pt 2.843 1.641 13.364", "Pt 1.421 0.821 15.605", "Pt 0.000 0.000 17.816", "Pt 2.843 1.641 20.036", "Pt 1.421 0.821 22.260"]}, "run_times": ["r²SCAN relaxation of the perfect crystal, in the DFT code (1 atoms): 16 s on 8 vCPUs (AMD EPYC).", "r²SCAN relaxation of a fault, with single points of it and of the perfect crystal, in the DFT code (11 atoms): 1,107 s on 16 vCPUs (Intel Xeon 6975P-C).", "PBEsol search for the perfect crystal's volume, in the DFT code (1 atoms): 5 s on 8 vCPUs (AMD EPYC).", "PBEsol single points on r²SCAN's structures, in the DFT code (11 atoms): 226 s on 16 vCPUs (AMD EPYC 9755).", "RPBE search for the perfect crystal's volume, in the DFT code (1 atoms): 5 s on 8 vCPUs (AMD EPYC).", "RPBE single points on r²SCAN's structures, in the DFT code (11 atoms): 225 s on 16 vCPUs (Intel Xeon 6975P-C).", "LDA search for the perfect crystal's volume, in the DFT code (1 atoms): 4 s on 8 vCPUs (AMD EPYC).", "LDA single points on r²SCAN's structures, in the DFT code (11 atoms): 199 s on 16 vCPUs (AMD EPYC 9755)."]}